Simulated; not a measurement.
{"formula": "Ba3SrIr2O9", "space_group": "C2/c", "property": "Bader charges", "method": {"name": "r²SCAN, with Bader's analysis of the density", "program": "our DFT code", "known_error": "In our tests on over 100 crystals, our DFT code's and VASP's mean charges of an element differed by 0.01 e in the median, and by about 0.3 e at most, in perchlorates, where our DFT code's match a calculation with all the electrons."}, "notes": ["Sites are numbered by element in the order of the structure's list, and are given only where an element's atoms differ by 0.05 e or more.", "A Bader charge is not an oxidation state: in a salt it's usually smaller, and in an alloy it also counts how the atoms share the space.", "Our own script averages the atoms' charges, and gives any maximum of the density on a bond between two like atoms of a non-metal or metalloid to those atoms.", "The values leave out spin–orbit coupling.", "The remaining notes are on the crystal's structure and ground state.", "The magnetic orders were compared without spin–orbit coupling, which is strong on Ir, and can change which is lowest.", "r²SCAN can choose the wrong magnetic order, or give one to a crystal that really has none."], "caution": "The crystal's structure or ground state is in some doubt; see the notes after the results.", "structure": {"cell": {"a": 6.029, "b": 10.322, "c": 14.891, "beta": 92.95}, "sites": [["Ba", "4e", 0, 0.0098, 0.25], ["Ba", "8f", 0.0076, 0.3331, 0.5899], ["Sr", "4a", 0, 0, 0], ["Ir", "8f", 0.0229, 0.336, 0.1663], ["O", "4e", 0, 0.4912, 0.25], ["O", "8f", 0.0444, 0.1817, 0.095], ["O", "8f", 0.1784, 0.4083, 0.4239], ["O", "8f", 0.2311, 0.0904, 0.8933], ["O", "8f", 0.2287, 0.2613, 0.2649]], "relaxed_in": "r²SCAN", "starting_structure": "a calculated one from the Materials Project"}, "values": {"mean_charges_e": {"Ba": 1.62, "Sr": 1.57, "Ir": 1.93, "O": -1.14}, "charges_of_unlike_sites_e": {"O1": -1.08, "O2": -1.18, "O3": -1.16, "O4": -1.19, "O5": -1.07}, "mean_basin_volumes_Å3": {"Ba": 23.9, "Sr": 14.8, "Ir": 11.0, "O": 13.7}}, "ground_state": {"method": "r²SCAN", "program": "our DFT code", "energy_above_hull_meV_per_atom": 13, "magnetic_order": "antiferromagnetic"}, "notes_on_the_results": {"notes": ["The remaining notes are on the crystal's structure and ground state.", "Without a U, the gap in r²SCAN of a compound with moments on an open d shell can be several times too narrow.", "By the formula's charges, its Ir has four 5d electrons, and in an octahedron spin–orbit coupling usually leaves such an ion with no moment (J = 0). So the real crystal may well have no moments on Ir, and no order of them. In our tests K₂OsBr₆ and Ba₂YIrO₆ kept their moments even with the coupling, though both are really non-magnetic (Warzanowski et al., doi:10.1103/PhysRevB.108.125120, 2023; and Hammerath et al., arXiv:1707.06027, 2017)."]}, "run_times": {"this_property": ["Our DFT code, r²SCAN single point with Bader charges (60 atoms, 96 k-points, spin-polarised): 4.7 min on 16 vCPUs (AMD EPYC)."]}}